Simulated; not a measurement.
{"formula": "MnPd4Au2", "space_group": "P1", "property": "Bader charges", "method": {"name": "r²SCAN, with Bader's analysis of the density", "program": "our DFT code", "known_error": "In our tests on over 100 crystals, our DFT code's and VASP's mean charges of an element differed by 0.01 e in the median, and by about 0.3 e at most, in perchlorates, where our DFT code's match a calculation with all the electrons."}, "notes": ["Sites are numbered by element in the order of the structure's list, and are given only where an element's atoms differ by 0.05 e or more.", "A Bader charge is not an oxidation state: in a salt it's usually smaller, and in an alloy it also counts how the atoms share the space.", "Our own script averages the atoms' charges, and gives any maximum of the density on a bond between two like atoms of a non-metal or metalloid to those atoms.", "Electrons between the atoms, as in an electride, count as an atom's unless the density has a maximum there.", "The values leave out spin–orbit coupling.", "The remaining notes are on the crystal's structure and ground state.", "r²SCAN can give a metal moments that are too large, or that the real one lacks, and can choose the wrong order."], "values": {"mean_charges_e": {"Mn": 0.99, "Pd": -0.13, "Au": -0.24}, "charges_of_unlike_sites_e": {"Pd1": -0.15, "Pd2": -0.12, "Pd3": -0.15, "Pd4": -0.08, "Pd5": -0.11, "Pd6": -0.19, "Pd7": -0.06, "Pd8": -0.16, "Au1": -0.26, "Au2": -0.18, "Au3": -0.32, "Au4": -0.21}, "mean_basin_volumes_Å3": {"Mn": 11.1, "Pd": 15.8, "Au": 17.7}}, "structure": {"cell": {"a": 5.598, "b": 6.339, "c": 6.889, "alpha": 111.95, "beta": 91.55, "gamma": 103.15}, "sites": [["Mn", "1a", 0, 0, 0], ["Mn", "1a", 0.2993, 0.14, 0.6928], ["Pd", "1a", 0.0795, 0.2775, 0.4189], ["Pd", "1a", 0.22, 0.8527, 0.279], ["Pd", "1a", 0.3539, 0.4089, 0.1236], ["Pd", "1a", 0.5816, 0.2807, 0.4214], ["Pd", "1a", 0.6493, 0.5637, 0.8501], ["Pd", "1a", 0.7985, 0.1358, 0.7111], ["Pd", "1a", 0.8622, 0.4214, 0.1371], ["Pd", "1a", 0.947, 0.7192, 0.5748], ["Au", "1a", 0.1433, 0.5607, 0.851], ["Au", "1a", 0.4386, 0.7027, 0.5602], ["Au", "1a", 0.5003, 0.9978, 0.9907], ["Au", "1a", 0.7241, 0.8505, 0.28]], "relaxed_in": "r²SCAN", "starting_structure": "a calculated one from the Alexandria database"}, "ground_state": {"method": "r²SCAN", "program": "our DFT code", "energy_above_hull_meV_per_atom": 26, "magnetic_order": "antiferromagnetic"}, "run_times": {"this_property": ["Our DFT code, r²SCAN single point with Bader charges (28 atoms, 240 k-points, spin-polarised): 9.6 min on 16 vCPUs (Intel Xeon)."]}}